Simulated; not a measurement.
{"formula": "TlPbI3", "space_group": "Cmcm", "property": "relaxed structure and ground state", "method": {"name": "BEEF-vdW", "program": "VASP 6.6.1", "in_general": "The crystal is relaxed with density functional theory in VASP, a plane-wave PAW code, using BEEF-vdW, a nonlocal van der Waals functional that was trained on molecules, solids and surfaces, with spin. DFT starts from a learned potential's guess (PET-MAD or PET-OMat) where that lies near the starting structure, and from the starting structure too where the guess goes far. A few collinear magnetic orders are tried wherever a moment survives, and the relaxation keeps the starting symmetry unless such an order lowers it. All this is at 0 K, for perfectly ordered crystals, without zero-point energy, spin–orbit coupling or a Hubbard U. VASP gives the energies, forces and stresses, and our own optimiser moves the atoms and the cell, with the stress corrected for the finite cutoff.", "caveats": ["Spin–orbit coupling, which is left out, may narrow this gap. In our tests on 186 insulators with lead, pooled over methods from PBE and r²SCAN to hybrids and G₀W₀, it took 0.3 eV off the gap in the median, and up to 1.4."]}, "structure": {"cell": {"a": 4.762, "b": 15.704, "c": 12.207}, "sites": [["Tl", "4c", 0, 0.253, 0.25], ["Pb", "4a", 0, 0, 0], ["I", "4c", 0, 0.9216, 0.25], ["I", "8f", 0, 0.3608, 0.557]], "relaxed_in": "BEEF-vdW", "starting_structure": "a measured one from the Crystallography Open Database", "before_relaxation": {"space_group": "Cmcm", "cell": {"a": 4.625, "b": 14.885, "c": 11.857}, "sites": [["Tl", "4c", 0, 0.2489, 0.25], ["Pb", "4a", 0, 0, 0], ["I", "4c", 0, 0.9224, 0.25], ["I", "8f", 0, 0.3564, 0.5565]]}}, "values": {"volume_Å3_per_atom": 45.64, "density_g_per_cm3": 5.76, "formation_energy_eV_per_atom": -0.71, "band_gap_eV": 2.28, "least_direct_gap_eV": 2.28, "magnetic_order": "none"}, "measured": ["Measured at an unlisted temperature: a = 4.625 Å, b = 14.885 Å and c = 11.857 Å (Zeitschrift für Naturforschung B 32, 975, 1977; COD 7221381). The relaxed volume is 11.8% larger. In the measured cell, the relaxed fractional coordinates put every atom within 0.07 Å of its measured place."], "notes_on_the_results": {"notes": ["Relaxed TlPbI₃: space group Cmcm, 10 atoms in the primitive cell, 45.64 Å³ per atom, 5.76 g/cm³", "Neighbours: Tl has 8 I (2 at 3.56, 4 at 3.80 and 2 at 4.11 Å). Pb has 6 I (2 at 3.29 and 4 at 3.31 Å) [PbI₆ octahedron]. I1 has 2 Pb at 3.29 Å and 2 Tl at 3.56 Å. I2 has 2 Pb at 3.31 Å (92° apart) and 3 Tl (2 at 3.80 and 1 at 4.11 Å).", "Formation energy: −0.710 eV per atom, from hcp Tl (space group P6_3/mmc), fcc Pb (space group Fm-3m) and solid I₂ (space group Cmce).", "Magnetism: no moments survive from a start with parallel spins.", "Band gap (BEEF-vdW): 2.28 eV, direct, at the zone-boundary point k = (0, 1, 0). Spin–orbit coupling, which is left out, may narrow this gap. In our tests on 186 insulators with lead, pooled over methods from PBE and r²SCAN to hybrids and G₀W₀, it took 0.3 eV off the gap in the median, and up to 1.4. Here k is in the reciprocal axes of the conventional cell."]}, "run_times": {"this_calculation": ["VASP, BEEF-vdW single point (10 atoms, 12 k-points, spin-polarised, light settings): 69 s on 16 vCPUs (Intel Xeon).", "The learned potential PET-OMat, finite-difference Hessian to precondition DFT's relaxation, 2 runs (10 atoms): 7 to 8 s each on 4 vCPUs (Intel Xeon).", "VASP, BEEF-vdW relaxation, 2 runs (10 atoms): 3.5 min (12 k-points, 4 steps) and 5.0 min (81 k-points, 3 steps) on 16 vCPUs (Intel Xeon).", "VASP, BEEF-vdW single point with band energies (10 atoms, 24 k-points, bands at 70 k-points): 3.5 min on 16 vCPUs (AMD EPYC).", "Together these used 3.5 vCPU-hours."]}}